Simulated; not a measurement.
{"material": "Zr on β-Ga₂O₃(010)", "family": "contacts to zinc oxide and gallium oxide", "design": {"semiconductor": "beta-Ga2O3", "face": "(010)", "contact": "Zr"}, "name": "Zr on β-Ga₂O₃(010)", "semiconductor": "beta-Ga2O3", "semiconductor_face": "(010)", "contact": "Zr", "contact_structure": "hcp", "contact_space_group": "P6_3/mmc", "spin": "none, so any magnetic order is left out", "terminating_element": null, "segregated_element": null, "method": "Periodic cells of alternating semiconductor and contact, each with two interfaces and its own orientation of the contact, which takes the strain. The learned potential PET-MAD chose each cell's endings and arrangement. The DFT code then relaxed all but the semiconductor's middle in r²SCAN (PAW, 480 eV). A barrier joins r²SCAN's Fermi level to the bulk's HSE06 band edges through the electrostatic potential in that middle. It and the interface energy are means of the cell's two interfaces. The interface energy is against the bulk semiconductor and the strained contact, whose strain energy is the learned potential's, at the chemical potentials given, which are in the middle of any range that is left free, and against the pure element for any added atoms. That with no reservoir has each cell at the potentials that favour it least, of those that the two crystals allow. A relaxation has settled once its forces are under 0.12 eV/Å and the next step promises under 0.03 eV, or once they are under 0.35 eV/Å and two steps have gained under 0.03 eV.", "check_against_measurements": {"summary": "This method failed its comparison with measurements on such contacts. Against published electron barriers of 28 contacts on ZnO and β-Ga₂O₃, it was 0.57 eV off (root mean square), and 0.28 eV too low on average. The difference between two contacts was 0.75 eV off, which is worse than the 0.25 eV of predicting none, as it makes barriers vary with the metal far more than measured ones do. Compounds and interface energies are unchecked. That comparison came before the search was made to favour stoichiometric faces, and a rerun of most of its cases was still worse than predicting none. The calculated gaps of ZnO and β-Ga₂O₃ are only 2.50 and 4.19 eV, against a measured 3.35 (as quoted in Allen's thesis, University of Canterbury, 2008) and 4.88 (as quoted by Mock et al., Physical Review B 96, 245205, 2017), so hole barriers are probably too low. So these values are this method's, and aren't known to be a real contact's.", "properties": {}}, "notes": ["every interface is clean and at 0 K; the search lets the outer 3 to 4 Å of each crystal mix, which for a reactive metal can take up most or all of the contact, as that may be only 11 Å thick", "the search is short and can miss the lowest arrangement, and the barriers have no image lowering or band bending", "the k-mesh is shifted to leave out the zone's centre, so states at a band's very edge aren't sampled; a negative barrier means that the Fermi level lies in the band, and its size is rough", "in choosing the cells, any more or less O than a stoichiometric face has was priced at whichever end of the semiconductor's range of chemical potentials favours it least"], "caution": "Some of these results are doubtful; see the notes after them.", "electron_barrier_eV": 0.2, "hole_barrier_eV": 3.99, "hse06_band_gap_eV": 4.19, "interface_energy_J_per_m2": -3.4, "interface_energy_with_no_reservoir_J_per_m2": -2.7, "values_are": "means over the cells", "cells_without_a_result": 0, "barrier_standard_error_eV": 0.16, "barrier_standard_error_is": "from the 0.27 eV by which such a contact's cells usually scatter", "chemical_potentials_against_the_elements_eV": {"Ga": -2.61, "O": -1.74, "Zr": 0.0}, "cells": [{"contact_face": "(0001)", "contact_strains_percent": [4.8, 3.4], "area_angstrom2": 69.1, "formula": "Ga64O98Zr50", "electron_barrier_eV": 0.07, "hole_barrier_eV": 4.12, "interface_energy_J_per_m2": -3.1, "rough_electron_barriers_at_the_semiconductors_upper_and_lower_faces_from_the_field_in_its_middle_eV": [0.48, -0.34], "k_mesh": [6, 2, 1], "largest_force_eV_per_angstrom": 0.124, "relaxation_settled": true, "thickest_mixed_layer_angstrom": 5.4, "contact_atoms": 50, "contact_atoms_over_3.6_angstrom_from_the_semiconductors": 20, "structure_from_the_learned_potential": {"lattice_angstrom": [[5.808, 0.0, 0.0], [2.884, 11.902, 0.0], [1.829, 2.558, 42.69]], "species": ["O", "Zr", "Zr", "Zr", "Zr", "Zr", "Zr", "Zr", "O", "Ga", "Ga", "Zr", "O", "Zr", "Zr", "Zr", "Zr", "Zr", "O", "O", "O", "Ga", "Zr", "Ga", "Zr", "O", "O", "Ga", "O", "Ga", "O", "Ga", "O", "O", "Ga", "O", "O", "Ga", "O", "O", "Ga", "O", "Ga", "Ga", "O", "O", "O", "O", "Ga", "Ga", "O", "O", "O", "Ga", "Ga", "Ga", "Ga", "Ga", "Ga", "O", "O", "O", "O", "O", "O", "Ga", "Ga", "Ga", "Ga", "O", "O", "O", "O", "O", "O", "Ga", "Ga", "Ga", "Ga", "O", "O", "O", "O", "O", "O", "Ga", "Ga", "Ga", "Ga", "O", "O", "O", "O", "O", "O", "Ga", "Ga", "Ga", "Ga", "O", "O", "O", "O", "O", "O", "Ga", "Ga", "Ga", "Ga", "O", "O", "O", "O", "O", "O", "Ga", "Ga", "Ga", "Ga", "O", "O", "O", "O", "O", "O", "Ga", "Ga", "Ga", "Ga", "O", "O", "O", "O", "O", "O", "Ga", "Ga", "Ga", "Ga", "O", "O", "O", "O", "O", "O", "Ga", "Ga", "O", "Ga", "O", "Ga", "O", "O", "O", "O", "O", "O", "Ga", "Ga", "Ga", "O", "O", "O", "Ga", "Ga", "Ga", "Ga", "Ga", "Zr", "Zr", "O", "Zr", "Zr", "O", "Zr", "O", "Zr", "Zr", "O", "O", "O", "O", "O", "Zr", "Zr", "O", "Zr", "Zr", "Zr", "Zr", "Zr", "Zr", "Zr", "Zr", "Zr", "Zr", "Zr", "Zr", "Zr", "Zr", "Zr", "Zr", "Zr", "Zr", "Zr", "Zr", "Zr", "Zr", "Zr", "Zr", "Zr", "Zr"], "cartesian_positions_angstrom": [[7.53, 6.639, -17.471], [3.578, 10.24, -17.813], [3.607, 3.077, -17.713], [6.636, 11.745, -17.502], [0.732, 1.575, -17.331], [6.583, 8.496, -17.273], [3.774, 6.707, -17.147], [6.456, 4.894, -16.966], [0.674, 1.329, -15.266], [4.41, 8.823, -15.479], [3.864, 4.574, -15.427], [4.904, 11.63, -14.947], [6.905, 5.206, -14.613], [4.453, 1.898, -14.826], [7.813, 10.185, -15.011], [1.434, 3.115, -14.428], [2.379, 6.834, -14.073], [5.291, 6.455, -13.935], [3.284, 11.127, -13.586], [5.809, 2.478, -13.128], [3.889, 7.475, -12.827], [2.894, 1.181, -12.731], [4.081, 9.449, -12.379], [6.766, 9.032, -12.81], [5.785, 0.65, -12.184], [2.03, 6.234, -11.955], [5.056, 5.458, -11.89], [3.688, 6.504, -11.049], [4.051, 11.023, -11.021], [6.59, 5.384, -10.904], [1.836, 3.94, -10.49], [1.749, 2.085, -10.597], [4.446, 0.088, -10.642], [4.478, 8.123, -10.525], [7.287, 10.048, -10.523], [3.062, 6.002, -9.27], [6.136, 1.91, -9.196], [4.265, 10.709, -9.197], [2.962, 2.131, -9.098], [5.972, 6.018, -9.233], [4.496, 1.083, -9.093], [5.924, 9.838, -9.101], [5.546, 7.9, -8.993], [2.89, 4.144, -8.921], [2.654, 9.869, -9.014], [4.404, 11.813, -7.7], [7.059, 7.989, -7.641], [4.231, 4.028, -7.614], [2.842, 7.035, -7.696], [5.807, 4.955, -7.682], [4.338, 0.063, -7.591], [1.551, 3.91, -7.576], [4.43, 7.928, -7.516], [1.402, 1.843, -7.562], [7.301, 10.023, -7.512], [4.336, 10.838, -6.091], [4.358, 1.088, -6.051], [2.977, 4.101, -6.016], [5.709, 7.822, -6.018], [2.739, 9.939, -6.069], [5.976, 1.953, -6.106], [5.92, 9.839, -6.099], [2.776, 2.083, -6.127], [2.825, 6.019, -6.138], [5.842, 5.9, -6.108], [5.802, 4.873, -4.557], [2.89, 7.029, -4.557], [7.328, 10.013, -4.557], [1.364, 1.888, -4.557], [4.192, 3.996, -4.557], [4.5, 7.906, -4.557], [1.58, 3.888, -4.557], [7.111, 8.013, -4.557], [4.309, 0.045, -4.557], [4.382, 11.857, -4.557], [4.339, 10.824, -3.038], [4.352, 1.078, -3.038], [2.982, 4.062, -3.038], [5.709, 7.839, -3.038], [2.729, 9.947, -3.038], [5.962, 1.955, -3.038], [5.926, 9.839, -3.038], [2.766, 2.062, -3.038], [2.847, 5.996, -3.038], [5.844, 5.906, -3.038], [5.802, 4.873, -1.519], [2.89, 7.029, -1.519], [7.328, 10.013, -1.519], [1.364, 1.888, -1.519], [4.192, 3.996, -1.519], [4.5, 7.906, -1.519], [1.58, 3.888, -1.519], [7.111, 8.013, -1.519], [4.309, 0.045, -1.519], [4.382, 11.857, -1.519], [4.339, 10.824, 0.0], [4.352, 1.078, 0.0], [2.982, 4.062, 0.0], [5.709, 7.839, 0.0], [2.729, 9.947, 0.0], [5.962, 1.955, 0.0], [5.926, 9.839, 0.0], [2.766, 2.062, 0.0], [2.847, 5.996, 0.0], [5.844, 5.906, 0.0], [5.802, 4.873, 1.519], [2.89, 7.029, 1.519], [7.328, 10.013, 1.519], [1.364, 1.888, 1.519], [4.192, 3.996, 1.519], [4.5, 7.906, 1.519], [1.58, 3.888, 1.519], [7.111, 8.013, 1.519], [4.309, 0.045, 1.519], [4.382, 11.857, 1.519], [4.339, 10.824, 3.038], [4.352, 1.078, 3.038], [2.982, 4.062, 3.038], [5.709, 7.839, 3.038], [2.729, 9.947, 3.038], [5.962, 1.955, 3.038], [5.926, 9.839, 3.038], [2.766, 2.062, 3.038], [2.847, 5.996, 3.038], [5.844, 5.906, 3.038], [5.802, 4.873, 4.557], [2.89, 7.029, 4.557], [7.328, 10.013, 4.557], [1.364, 1.888, 4.557], [4.192, 3.996, 4.557], [4.5, 7.906, 4.557], [1.58, 3.888, 4.557], [7.111, 8.013, 4.557], [4.309, 0.045, 4.557], [4.382, 11.857, 4.557], [4.299, 10.796, 6.036], [4.305, 1.081, 6.076], [2.996, 4.103, 6.05], [5.732, 7.774, 6.087], [2.692, 9.934, 6.069], [5.877, 2.044, 6.004], [5.884, 9.819, 6.137], [2.733, 2.077, 6.105], [2.877, 6.036, 6.131], [5.881, 5.838, 6.138], [1.23, 1.902, 7.448], [7.224, 10.087, 7.552], [4.396, 11.917, 7.514], [2.928, 7.104, 7.656], [7.079, 7.955, 7.636], [5.851, 4.793, 7.664], [1.664, 3.833, 7.636], [4.204, 3.998, 7.613], [4.416, 0.135, 7.648], [4.634, 7.762, 7.725], [2.83, 9.643, 8.754], [6.029, 2.044, 9.041], [4.192, 10.886, 9.022], [3.051, 4.141, 9.122], [5.859, 7.542, 9.214], [2.931, 6.104, 9.228], [5.991, 10.286, 9.212], [6.017, 5.574, 9.334], [4.402, 1.05, 9.324], [7.722, 9.222, 10.37], [3.244, 7.175, 10.829], [0.91, 2.032, 10.822], [3.124, 11.46, 11.079], [6.716, 5.029, 11.216], [5.94, 11.205, 11.227], [4.901, 4.353, 11.786], [3.461, 2.78, 11.759], [6.459, 7.905, 12.419], [3.453, 0.78, 12.63], [3.492, 9.382, 12.793], [2.399, 4.281, 12.778], [3.953, 5.789, 12.909], [5.59, 0.993, 13.296], [4.671, 7.692, 13.843], [4.158, 2.535, 14.16], [4.182, 11.12, 14.158], [7.592, 9.156, 14.145], [1.146, 2.196, 14.317], [2.792, 0.723, 14.823], [2.424, 3.818, 14.963], [3.665, 5.584, 15.139], [5.586, 9.409, 15.042], [2.611, 7.528, 15.297], [5.7, 6.205, 15.34], [8.392, 10.812, 15.534], [5.449, 2.37, 15.966], [0.657, 0.304, 18.252], [6.357, 11.129, 17.755], [3.67, 9.007, 17.75], [6.623, 4.56, 17.768], [2.955, 2.352, 17.812], [6.508, 7.801, 17.844], [3.714, 5.451, 17.565], [2.847, 0.737, 20.524], [8.053, 10.412, 20.354], [5.198, 9.426, 20.315], [2.644, 4.124, 20.243], [5.454, 2.564, 19.92], [2.643, 7.314, 20.221], [5.434, 5.845, 20.484], [0.353, 0.566, 22.486], [6.416, 10.777, 22.929], [3.507, 9.089, 23.036], [6.642, 3.807, 22.67], [3.792, 2.735, 22.715], [6.46, 7.691, 22.802], [3.237, 5.912, 22.868]]}, "structure_relaxed_in_r2scan": {"lattice_angstrom": [[5.808, 0.0, 0.0], [2.884, 11.902, 0.0], [1.852, 2.734, 42.617]], "species": ["O", "Zr", "Zr", "Zr", "Zr", "Zr", "Zr", "Zr", "O", "Ga", "Ga", "Zr", "O", "Zr", "Zr", "Zr", "Zr", "Zr", "O", "O", "O", "Ga", "Zr", "Ga", "Zr", "O", "O", "Ga", "O", "Ga", "O", "Ga", "O", "O", "Ga", "O", "O", "Ga", "O", "O", "Ga", "O", "Ga", "Ga", "O", "O", "O", "O", "Ga", "Ga", "O", "O", "O", "Ga", "Ga", "Ga", "Ga", "Ga", "Ga", "O", "O", "O", "O", "O", "O", "Ga", "Ga", "Ga", "Ga", "O", "O", "O", "O", "O", "O", "Ga", "Ga", "Ga", "Ga", "O", "O", "O", "O", "O", "O", "Ga", "Ga", "Ga", "Ga", "O", "O", "O", "O", "O", "O", "Ga", "Ga", "Ga", "Ga", "O", "O", "O", "O", "O", "O", "Ga", "Ga", "Ga", "Ga", "O", "O", "O", "O", "O", "O", "Ga", "Ga", "Ga", "Ga", "O", "O", "O", "O", "O", "O", "Ga", "Ga", "Ga", "Ga", "O", "O", "O", "O", "O", "O", "Ga", "Ga", "Ga", "Ga", "O", "O", "O", "O", "O", "O", "Ga", "Ga", "O", "Ga", "O", "Ga", "O", "O", "O", "O", "O", "O", "Ga", "Ga", "Ga", "O", "O", "O", "Ga", "Ga", "Ga", "Ga", "Ga", "Zr", "Zr", "O", "Zr", "Zr", "O", "Zr", "O", "Zr", "Zr", "O", "O", "O", "O", "O", "Zr", "Zr", "O", "Zr", "Zr", "Zr", "Zr", "Zr", "Zr", "Zr", "Zr", "Zr", "Zr", "Zr", "Zr", "Zr", "Zr", "Zr", "Zr", "Zr", "Zr", "Zr", "Zr", "Zr", "Zr", "Zr", "Zr", "Zr", "Zr"], "cartesian_positions_angstrom": [[7.353, 6.542, -17.69], [3.338, 9.882, -17.755], [3.43, 2.825, -17.826], [6.744, 11.645, -17.51], [0.541, 1.783, -17.383], [6.366, 8.356, -17.473], [3.55, 6.642, -17.233], [6.559, 4.873, -16.655], [0.555, 1.243, -15.374], [4.353, 8.576, -15.442], [3.768, 4.52, -15.574], [4.475, 11.358, -15.304], [6.92, 4.935, -14.415], [4.444, 1.926, -14.848], [7.402, 9.809, -14.844], [1.501, 2.864, -14.369], [2.383, 6.641, -14.045], [5.274, 6.313, -13.992], [3.084, 10.876, -13.727], [5.752, 2.251, -13.166], [3.919, 7.326, -12.808], [3.105, 0.234, -13.288], [4.23, 9.329, -12.562], [6.927, 8.653, -12.437], [5.82, 0.425, -12.259], [1.881, 6.458, -11.794], [4.963, 5.314, -11.781], [3.668, 6.498, -11.022], [4.1, 10.874, -11.109], [6.52, 5.377, -10.859], [1.818, 3.943, -10.533], [1.47, 2.074, -10.581], [4.524, 0.032, -10.615], [4.499, 8.083, -10.49], [7.39, 9.981, -10.462], [3.08, 5.961, -9.227], [5.97, 2.075, -9.03], [4.313, 10.691, -9.275], [2.861, 2.098, -9.102], [5.997, 6.01, -9.156], [4.431, 1.088, -9.11], [5.956, 9.834, -9.04], [5.56, 7.889, -8.99], [2.866, 4.094, -8.958], [2.724, 9.854, -8.953], [4.382, 11.812, -7.738], [7.074, 7.99, -7.596], [4.197, 4.021, -7.599], [2.852, 7.014, -7.697], [5.793, 4.917, -7.667], [4.315, 0.059, -7.585], [1.568, 3.915, -7.544], [4.444, 7.911, -7.502], [1.371, 1.844, -7.571], [7.314, 10.027, -7.51], [4.339, 10.857, -6.128], [4.352, 1.081, -6.069], [2.977, 4.092, -6.044], [5.708, 7.814, -6.04], [2.742, 9.961, -6.043], [5.976, 1.929, -6.068], [5.917, 9.843, -6.07], [2.764, 2.064, -6.092], [2.83, 6.015, -6.112], [5.827, 5.887, -6.094], [5.802, 4.873, -4.557], [2.89, 7.029, -4.557], [7.328, 10.013, -4.557], [1.364, 1.888, -4.557], [4.192, 3.996, -4.557], [4.5, 7.906, -4.557], [1.58, 3.888, -4.557], [7.111, 8.013, -4.557], [4.309, 0.045, -4.557], [4.382, 11.857, -4.557], [4.339, 10.824, -3.038], [4.352, 1.078, -3.038], [2.982, 4.062, -3.038], [5.709, 7.839, -3.038], [2.729, 9.947, -3.038], [5.962, 1.955, -3.038], [5.926, 9.839, -3.038], [2.766, 2.062, -3.038], [2.847, 5.996, -3.038], [5.844, 5.906, -3.038], [5.802, 4.873, -1.519], [2.89, 7.029, -1.519], [7.328, 10.013, -1.519], [1.364, 1.888, -1.519], [4.192, 3.996, -1.519], [4.5, 7.906, -1.519], [1.58, 3.888, -1.519], [7.111, 8.013, -1.519], [4.309, 0.045, -1.519], [4.382, 11.857, -1.519], [4.339, 10.824, 0.0], [4.352, 1.078, 0.0], [2.982, 4.062, 0.0], [5.709, 7.839, 0.0], [2.729, 9.947, 0.0], [5.962, 1.955, 0.0], [5.926, 9.839, 0.0], [2.766, 2.062, 0.0], [2.847, 5.996, 0.0], [5.844, 5.906, 0.0], [5.802, 4.873, 1.519], [2.89, 7.029, 1.519], [7.328, 10.013, 1.519], [1.364, 1.888, 1.519], [4.192, 3.996, 1.519], [4.5, 7.906, 1.519], [1.58, 3.888, 1.519], [7.111, 8.013, 1.519], [4.309, 0.045, 1.519], [4.382, 11.857, 1.519], [4.339, 10.824, 3.038], [4.352, 1.078, 3.038], [2.982, 4.062, 3.038], [5.709, 7.839, 3.038], [2.729, 9.947, 3.038], [5.962, 1.955, 3.038], [5.926, 9.839, 3.038], [2.766, 2.062, 3.038], [2.847, 5.996, 3.038], [5.844, 5.906, 3.038], [5.802, 4.873, 4.557], [2.89, 7.029, 4.557], [7.328, 10.013, 4.557], [1.364, 1.888, 4.557], [4.192, 3.996, 4.557], [4.5, 7.906, 4.557], [1.58, 3.888, 4.557], [7.111, 8.013, 4.557], [4.309, 0.045, 4.557], [4.382, 11.857, 4.557], [4.292, 10.795, 6.044], [4.31, 1.083, 6.089], [3.004, 4.102, 6.079], [5.734, 7.768, 6.13], [2.68, 9.949, 6.054], [5.882, 2.032, 5.978], [5.883, 9.82, 6.121], [2.733, 2.062, 6.062], [2.883, 6.037, 6.12], [5.882, 5.836, 6.121], [1.23, 1.913, 7.442], [7.198, 10.106, 7.577], [4.374, 11.932, 7.483], [2.931, 7.08, 7.687], [7.082, 7.928, 7.621], [5.876, 4.795, 7.668], [1.682, 3.833, 7.593], [4.235, 3.986, 7.58], [4.398, 0.147, 7.647], [4.636, 7.741, 7.731], [2.823, 9.63, 8.706], [6.038, 2.06, 9.01], [4.154, 10.918, 9.007], [3.119, 4.079, 9.145], [5.884, 7.551, 9.268], [2.993, 6.057, 9.251], [5.95, 10.326, 9.155], [6.05, 5.562, 9.322], [4.412, 1.072, 9.346], [7.859, 9.139, 10.387], [3.391, 7.115, 10.831], [0.865, 2.006, 10.839], [3.123, 11.416, 11.056], [6.745, 5.021, 11.223], [5.934, 11.103, 11.154], [4.953, 4.278, 11.785], [3.498, 2.685, 11.77], [6.345, 7.91, 12.337], [3.429, 0.693, 12.584], [3.456, 9.344, 12.789], [2.404, 4.267, 12.679], [4.044, 5.704, 12.917], [5.554, 0.881, 13.268], [4.71, 7.648, 13.814], [4.069, 2.554, 14.033], [4.117, 11.064, 14.093], [7.436, 9.048, 14.048], [1.092, 2.164, 14.242], [2.697, 0.706, 14.769], [2.206, 3.85, 14.94], [3.505, 5.599, 15.108], [5.443, 9.401, 15.068], [2.454, 7.505, 15.256], [5.596, 6.157, 15.355], [8.248, 10.74, 15.464], [5.257, 2.417, 15.827], [0.493, 0.328, 17.985], [6.233, 11.097, 17.722], [3.516, 8.99, 17.725], [6.44, 4.471, 17.844], [2.856, 2.382, 17.712], [6.347, 7.779, 17.73], [3.518, 5.431, 17.465], [2.627, 0.817, 20.371], [8.168, 10.546, 20.306], [5.251, 9.293, 20.218], [2.75, 4.136, 20.179], [5.294, 2.381, 19.861], [2.463, 7.316, 20.176], [5.297, 6.033, 20.401], [0.234, 0.675, 22.469], [6.138, 10.771, 22.685], [3.409, 8.96, 22.848], [6.479, 3.825, 22.405], [3.633, 2.723, 22.81], [6.37, 7.697, 22.798], [3.121, 5.891, 22.716]]}}, {"contact_face": "(10-11)", "contact_strains_percent": [-3.2, -6.2], "area_angstrom2": 69.1, "formula": "Ga67O102Zr50", "electron_barrier_eV": 0.22, "hole_barrier_eV": 3.96, "interface_energy_J_per_m2": -3.0, "k_mesh": [6, 2, 1], "largest_force_eV_per_angstrom": 0.123, "relaxation_settled": true, "thickest_mixed_layer_angstrom": 4.2, "contact_atoms": 50, "contact_atoms_over_3.6_angstrom_from_the_semiconductors": 16, "structure_from_the_learned_potential": {"lattice_angstrom": [[5.808, 0.0, 0.0], [2.884, 11.902, 0.0], [-2.871, -4.851, 42.956]], "species": ["Zr", "Zr", "Zr", "Zr", "Zr", "Zr", "Zr", "Zr", "O", "Ga", "Ga", "Zr", "Zr", "Zr", "Zr", "Zr", "O", "Zr", "O", "O", "O", "Zr", "O", "Ga", "O", "Zr", "O", "Zr", "Ga", "O", "Ga", "O", "O", "Ga", "O", "O", "Ga", "Ga", "Ga", "O", "O", "O", "O", "Ga", "Ga", "Ga", "O", "O", "O", "O", "Ga", "O", "O", "O", "O", "Ga", "Ga", "Ga", "Ga", "Ga", "Ga", "Ga", "O", "O", "O", "O", "O", "O", "Ga", "Ga", "Ga", "Ga", "O", "O", "O", "O", "O", "O", "Ga", "Ga", "Ga", "Ga", "O", "O", "O", "O", "O", "O", "Ga", "Ga", "Ga", "Ga", "O", "O", "O", "O", "O", "O", "Ga", "Ga", "Ga", "Ga", "O", "O", "O", "O", "O", "O", "Ga", "Ga", "Ga", "Ga", "O", "O", "O", "O", "O", "O", "Ga", "Ga", "Ga", "Ga", "O", "O", "O", "O", "O", "O", "Ga", "Ga", "Ga", "Ga", "O", "O", "O", "O", "O", "O", "Ga", "Ga", "Ga", "Ga", "O", "O", "O", "O", "O", "O", "O", "Ga", "Ga", "O", "O", "Ga", "Ga", "O", "O", "O", "Ga", "O", "O", "Ga", "O", "Ga", "O", "O", "Ga", "O", "Ga", "O", "Ga", "O", "O", "O", "Ga", "O", "Ga", "Zr", "Zr", "Ga", "Zr", "Ga", "O", "O", "Zr", "O", "Zr", "Zr", "O", "O", "Zr", "Zr", "Zr", "Ga", "O", "Zr", "Zr", "Zr", "Zr", "Zr", "Zr", "Zr", "Zr", "Zr", "Zr", "Zr", "Zr", "Zr", "Zr", "Zr", "Zr", "Zr", "Zr", "Zr", "Zr", "Zr", "Zr", "Zr", "Zr"], "cartesian_positions_angstrom": [[2.402, 10.221, -18.066], [3.852, 4.315, -17.844], [2.888, 7.208, -18.016], [5.754, 7.969, -18.058], [4.235, 1.436, -17.258], [6.675, 4.974, -17.361], [5.383, 11.055, -17.347], [1.243, 1.873, -17.419], [2.723, 5.724, -16.399], [4.05, 9.04, -16.154], [2.67, 3.298, -15.407], [8.544, 11.456, -15.346], [6.94, 8.734, -15.312], [4.514, 6.167, -15.19], [5.592, 2.902, -14.607], [1.613, 5.807, -14.391], [2.849, 7.485, -14.3], [2.747, 0.717, -14.181], [5.543, 4.819, -13.92], [5.766, 7.372, -13.776], [3.967, 11.33, -13.519], [4.003, 9.181, -13.427], [1.23, 2.066, -13.089], [6.926, 10.269, -13.13], [4.154, 2.084, -12.99], [2.694, 3.521, -12.368], [2.327, 5.564, -12.353], [5.526, 0.602, -12.305], [5.54, 6.848, -11.933], [3.973, 7.94, -11.64], [2.608, 6.835, -10.995], [6.836, 7.836, -10.784], [1.299, 3.572, -10.754], [5.597, 4.789, -10.766], [3.99, 3.819, -10.694], [4.294, 0.279, -10.654], [7.185, 10.118, -10.66], [1.258, 1.64, -10.222], [4.249, 10.976, -9.4], [5.758, 9.799, -9.383], [2.86, 6.022, -9.332], [2.651, 9.989, -9.226], [5.794, 5.841, -9.161], [2.936, 4.076, -9.073], [4.28, 1.123, -9.043], [5.886, 7.795, -9.04], [2.693, 2.09, -9.003], [5.826, 2.085, -8.874], [4.327, 11.833, -7.68], [4.564, 7.882, -7.676], [2.961, 6.994, -7.716], [7.209, 8.044, -7.692], [4.145, 4.055, -7.599], [4.249, 0.023, -7.574], [1.578, 3.933, -7.601], [5.784, 4.869, -7.598], [7.414, 10.032, -7.563], [1.339, 1.878, -7.46], [4.373, 10.839, -6.113], [4.331, 1.079, -6.048], [2.967, 4.108, -6.041], [5.702, 7.834, -6.034], [2.774, 9.92, -6.081], [5.919, 1.992, -6.031], [5.948, 9.811, -6.148], [2.751, 2.07, -6.083], [2.858, 6.047, -6.139], [5.859, 5.918, -6.09], [5.802, 4.873, -4.557], [2.89, 7.029, -4.557], [7.328, 10.013, -4.557], [1.364, 1.888, -4.557], [4.192, 3.996, -4.557], [4.5, 7.906, -4.557], [1.58, 3.888, -4.557], [7.111, 8.013, -4.557], [4.309, 0.045, -4.557], [4.382, 11.857, -4.557], [4.339, 10.824, -3.038], [4.352, 1.078, -3.038], [2.982, 4.062, -3.038], [5.709, 7.839, -3.038], [2.729, 9.947, -3.038], [5.962, 1.955, -3.038], [5.926, 9.839, -3.038], [2.766, 2.062, -3.038], [2.847, 5.996, -3.038], [5.844, 5.906, -3.038], [5.802, 4.873, -1.519], [2.89, 7.029, -1.519], [7.328, 10.013, -1.519], [1.364, 1.888, -1.519], [4.192, 3.996, -1.519], [4.5, 7.906, -1.519], [1.58, 3.888, -1.519], [7.111, 8.013, -1.519], [4.309, 0.045, -1.519], [4.382, 11.857, -1.519], [4.339, 10.824, 0.0], [4.352, 1.078, 0.0], [2.982, 4.062, 0.0], [5.709, 7.839, 0.0], [2.729, 9.947, 0.0], [5.962, 1.955, 0.0], [5.926, 9.839, 0.0], [2.766, 2.062, 0.0], [2.847, 5.996, 0.0], [5.844, 5.906, 0.0], [5.802, 4.873, 1.519], [2.89, 7.029, 1.519], [7.328, 10.013, 1.519], [1.364, 1.888, 1.519], [4.192, 3.996, 1.519], [4.5, 7.906, 1.519], [1.58, 3.888, 1.519], [7.111, 8.013, 1.519], [4.309, 0.045, 1.519], [4.382, 11.857, 1.519], [4.339, 10.824, 3.038], [4.352, 1.078, 3.038], [2.982, 4.062, 3.038], [5.709, 7.839, 3.038], [2.729, 9.947, 3.038], [5.962, 1.955, 3.038], [5.926, 9.839, 3.038], [2.766, 2.062, 3.038], [2.847, 5.996, 3.038], [5.844, 5.906, 3.038], [5.802, 4.873, 4.557], [2.89, 7.029, 4.557], [7.328, 10.013, 4.557], [1.364, 1.888, 4.557], [4.192, 3.996, 4.557], [4.5, 7.906, 4.557], [1.58, 3.888, 4.557], [7.111, 8.013, 4.557], [4.309, 0.045, 4.557], [4.382, 11.857, 4.557], [4.346, 10.836, 6.098], [4.354, 1.054, 6.085], [2.974, 4.079, 6.008], [5.691, 7.865, 6.036], [2.715, 9.988, 6.14], [5.96, 1.948, 6.079], [5.93, 9.834, 6.149], [2.773, 2.048, 6.084], [2.86, 6.015, 6.137], [5.89, 5.944, 6.05], [4.298, 3.939, 7.446], [1.391, 1.871, 7.524], [5.883, 4.85, 7.502], [4.465, 7.925, 7.577], [1.649, 3.886, 7.586], [7.369, 10.048, 7.686], [2.892, 6.989, 7.711], [4.296, 0.079, 7.674], [4.411, 11.855, 7.665], [7.162, 8.04, 7.72], [3.258, 4.029, 8.948], [5.721, 5.899, 8.987], [5.913, 2.052, 9.032], [5.698, 7.886, 9.015], [2.757, 2.151, 9.107], [4.344, 1.098, 9.196], [2.776, 10.095, 9.265], [2.752, 5.846, 9.284], [4.439, 10.866, 9.241], [5.994, 9.84, 9.257], [1.248, 2.131, 10.466], [4.509, 7.858, 10.474], [6.77, 5.417, 10.391], [4.204, 3.859, 10.542], [1.576, 0.181, 10.681], [7.069, 7.312, 10.808], [7.624, 10.171, 10.928], [4.34, 0.272, 10.854], [3.097, 6.812, 11.136], [2.842, 0.708, 12.186], [5.497, 7.57, 12.262], [1.516, 3.932, 12.343], [4.489, 4.052, 12.392], [4.896, 10.049, 12.939], [4.187, 2.127, 13.321], [7.188, 7.271, 13.578], [7.843, 9.38, 13.716], [1.809, 1.169, 14.024], [3.248, 6.395, 14.105], [5.605, 1.275, 14.647], [4.286, 4.563, 14.711], [7.758, 11.191, 14.817], [6.188, 5.64, 14.657], [2.663, 2.972, 14.838], [5.662, 11.48, 15.114], [4.564, 8.734, 15.164], [0.784, 2.555, 16.055], [8.246, 10.864, 16.955], [3.987, 4.921, 16.921], [2.956, 7.781, 17.298], [4.554, 1.997, 17.402], [1.15, 4.256, 17.425], [1.679, 1.135, 17.52], [5.885, 7.153, 17.394], [5.322, 10.03, 17.76], [3.603, 0.155, 19.943], [7.33, 9.047, 19.908], [2.877, 3.098, 19.746], [2.167, 6.104, 19.925], [3.62, 11.26, 20.069], [4.431, 8.244, 20.193], [5.91, 2.336, 20.129], [5.137, 5.283, 19.872], [1.923, 1.262, 22.587], [5.6, 10.18, 22.672], [1.243, 4.29, 22.46], [6.325, 7.296, 22.633], [4.872, 0.458, 22.713], [2.766, 9.404, 22.839], [4.241, 3.51, 22.354], [3.451, 6.446, 22.676]]}, "structure_relaxed_in_r2scan": {"lattice_angstrom": [[5.808, 0.0, 0.0], [2.884, 11.902, 0.0], [-2.863, -5.134, 42.906]], "species": ["Zr", "Zr", "Zr", "Zr", "Zr", "Zr", "Zr", "Zr", "O", "Ga", "Ga", "Zr", "Zr", "Zr", "Zr", "Zr", "O", "Zr", "O", "O", "O", "Zr", "O", "Ga", "O", "Zr", "O", "Zr", "Ga", "O", "Ga", "O", "O", "Ga", "O", "O", "Ga", "Ga", "Ga", "O", "O", "O", "O", "Ga", "Ga", "Ga", "O", "O", "O", "O", "Ga", "O", "O", "O", "O", "Ga", "Ga", "Ga", "Ga", "Ga", "Ga", "Ga", "O", "O", "O", "O", "O", "O", "Ga", "Ga", "Ga", "Ga", "O", "O", "O", "O", "O", "O", "Ga", "Ga", "Ga", "Ga", "O", "O", "O", "O", "O", "O", "Ga", "Ga", "Ga", "Ga", "O", "O", "O", "O", "O", "O", "Ga", "Ga", "Ga", "Ga", "O", "O", "O", "O", "O", "O", "Ga", "Ga", "Ga", "Ga", "O", "O", "O", "O", "O", "O", "Ga", "Ga", "Ga", "Ga", "O", "O", "O", "O", "O", "O", "Ga", "Ga", "Ga", "Ga", "O", "O", "O", "O", "O", "O", "Ga", "Ga", "Ga", "Ga", "O", "O", "O", "O", "O", "O", "O", "Ga", "Ga", "O", "O", "Ga", "Ga", "O", "O", "O", "Ga", "O", "O", "Ga", "O", "Ga", "O", "O", "Ga", "O", "Ga", "O", "Ga", "O", "O", "O", "Ga", "O", "Ga", "Zr", "Zr", "Ga", "Zr", "Ga", "O", "O", "Zr", "O", "Zr", "Zr", "O", "O", "Zr", "Zr", "Zr", "Ga", "O", "Zr", "Zr", "Zr", "Zr", "Zr", "Zr", "Zr", "Zr", "Zr", "Zr", "Zr", "Zr", "Zr", "Zr", "Zr", "Zr", "Zr", "Zr", "Zr", "Zr", "Zr", "Zr", "Zr", "Zr"], "cartesian_positions_angstrom": [[2.474, 10.474, -18.098], [3.854, 4.534, -17.873], [2.772, 7.402, -18.037], [5.687, 8.13, -18.057], [4.191, 1.652, -17.322], [6.672, 5.124, -17.288], [5.493, 11.224, -17.227], [1.125, 1.909, -17.534], [2.669, 5.913, -16.368], [4.001, 9.228, -16.142], [2.55, 3.392, -15.533], [8.382, 11.59, -15.334], [6.932, 8.863, -15.28], [4.43, 6.453, -15.213], [5.498, 3.238, -14.807], [1.539, 5.964, -14.346], [2.766, 7.678, -14.274], [2.68, 0.868, -14.139], [5.42, 5.118, -13.936], [5.689, 7.625, -13.69], [3.842, 11.61, -13.556], [3.904, 9.401, -13.35], [0.939, 2.432, -13.246], [6.81, 10.474, -13.086], [3.919, 2.225, -12.954], [2.469, 3.56, -12.198], [2.314, 5.665, -12.392], [5.465, 0.957, -12.385], [5.408, 6.994, -11.926], [3.846, 8.067, -11.615], [2.539, 6.885, -10.971], [6.761, 7.86, -10.747], [1.324, 4.022, -10.546], [5.513, 4.963, -10.689], [3.98, 3.882, -10.679], [4.479, 0.318, -10.672], [7.216, 10.152, -10.654], [1.589, 1.297, -10.371], [4.313, 10.949, -9.32], [5.893, 9.801, -9.182], [2.847, 6.096, -9.308], [2.692, 9.949, -9.209], [5.731, 5.942, -9.069], [2.81, 4.098, -9.132], [4.424, 1.188, -9.064], [5.892, 7.839, -8.973], [2.788, 2.066, -9.01], [6.041, 1.987, -9.02], [4.36, 11.818, -7.588], [4.546, 7.943, -7.61], [2.969, 7.015, -7.691], [7.195, 8.02, -7.588], [4.121, 4.05, -7.638], [4.304, 0.053, -7.602], [1.563, 3.939, -7.574], [5.759, 4.86, -7.592], [7.388, 10.048, -7.612], [1.382, 1.845, -7.519], [4.359, 10.804, -6.089], [4.35, 1.072, -6.072], [2.971, 4.094, -6.081], [5.721, 7.84, -6.044], [2.737, 9.938, -6.072], [5.946, 1.979, -6.048], [5.952, 9.822, -6.082], [2.763, 2.071, -6.065], [2.868, 6.035, -6.119], [5.845, 5.912, -6.073], [5.802, 4.873, -4.557], [2.89, 7.029, -4.557], [7.328, 10.013, -4.557], [1.364, 1.888, -4.557], [4.192, 3.996, -4.557], [4.5, 7.906, -4.557], [1.58, 3.888, -4.557], [7.111, 8.013, -4.557], [4.309, 0.045, -4.557], [4.382, 11.857, -4.557], [4.339, 10.824, -3.038], [4.352, 1.078, -3.038], [2.982, 4.062, -3.038], [5.709, 7.839, -3.038], [2.729, 9.947, -3.038], [5.962, 1.955, -3.038], [5.926, 9.839, -3.038], [2.766, 2.062, -3.038], [2.847, 5.996, -3.038], [5.844, 5.906, -3.038], [5.802, 4.873, -1.519], [2.89, 7.029, -1.519], [7.328, 10.013, -1.519], [1.364, 1.888, -1.519], [4.192, 3.996, -1.519], [4.5, 7.906, -1.519], [1.58, 3.888, -1.519], [7.111, 8.013, -1.519], [4.309, 0.045, -1.519], [4.382, 11.857, -1.519], [4.339, 10.824, 0.0], [4.352, 1.078, 0.0], [2.982, 4.062, 0.0], [5.709, 7.839, 0.0], [2.729, 9.947, 0.0], [5.962, 1.955, 0.0], [5.926, 9.839, 0.0], [2.766, 2.062, 0.0], [2.847, 5.996, 0.0], [5.844, 5.906, 0.0], [5.802, 4.873, 1.519], [2.89, 7.029, 1.519], [7.328, 10.013, 1.519], [1.364, 1.888, 1.519], [4.192, 3.996, 1.519], [4.5, 7.906, 1.519], [1.58, 3.888, 1.519], [7.111, 8.013, 1.519], [4.309, 0.045, 1.519], [4.382, 11.857, 1.519], [4.339, 10.824, 3.038], [4.352, 1.078, 3.038], [2.982, 4.062, 3.038], [5.709, 7.839, 3.038], [2.729, 9.947, 3.038], [5.962, 1.955, 3.038], [5.926, 9.839, 3.038], [2.766, 2.062, 3.038], [2.847, 5.996, 3.038], [5.844, 5.906, 3.038], [5.802, 4.873, 4.557], [2.89, 7.029, 4.557], [7.328, 10.013, 4.557], [1.364, 1.888, 4.557], [4.192, 3.996, 4.557], [4.5, 7.906, 4.557], [1.58, 3.888, 4.557], [7.111, 8.013, 4.557], [4.309, 0.045, 4.557], [4.382, 11.857, 4.557], [4.339, 10.837, 6.115], [4.342, 1.057, 6.094], [2.967, 4.08, 6.024], [5.704, 7.864, 6.064], [2.703, 10.003, 6.126], [5.956, 1.93, 6.062], [5.927, 9.85, 6.103], [2.756, 2.043, 6.059], [2.857, 6.018, 6.107], [5.87, 5.931, 6.048], [4.258, 3.93, 7.446], [1.365, 1.863, 7.545], [5.847, 4.838, 7.521], [4.488, 7.938, 7.554], [1.619, 3.879, 7.539], [7.342, 10.054, 7.693], [2.904, 7.017, 7.68], [4.274, 0.088, 7.667], [4.388, 11.845, 7.67], [7.145, 8.049, 7.659], [3.156, 4.065, 8.937], [5.714, 5.872, 8.988], [5.891, 2.042, 9.021], [5.704, 7.844, 9.047], [2.695, 2.15, 9.079], [4.296, 1.137, 9.184], [2.732, 10.11, 9.258], [2.809, 5.898, 9.164], [4.41, 10.867, 9.269], [5.967, 9.836, 9.221], [1.194, 2.072, 10.509], [4.341, 7.887, 10.383], [6.309, 5.345, 10.645], [4.162, 3.857, 10.485], [1.55, 0.153, 10.716], [6.916, 7.326, 10.718], [7.551, 10.199, 10.891], [4.313, 0.3, 10.82], [2.944, 6.688, 10.953], [2.869, 0.667, 12.267], [5.313, 7.58, 12.154], [1.372, 3.835, 12.363], [4.313, 4.069, 12.375], [4.424, 9.982, 13.039], [4.137, 2.132, 13.325], [6.976, 7.343, 13.482], [7.555, 9.462, 13.667], [1.603, 1.152, 13.962], [3.035, 6.52, 14.031], [5.403, 1.062, 14.668], [4.034, 4.666, 14.555], [7.507, 11.042, 15.09], [5.967, 5.726, 14.605], [2.471, 2.915, 14.802], [5.42, 11.401, 15.102], [4.43, 8.687, 15.214], [0.569, 2.472, 16.03], [7.913, 10.816, 17.142], [3.674, 4.904, 16.774], [2.691, 7.725, 17.183], [4.246, 1.995, 17.363], [0.863, 4.184, 17.335], [1.366, 1.058, 17.543], [5.624, 7.081, 17.476], [4.973, 9.955, 17.838], [3.444, 0.134, 19.836], [7.147, 8.995, 19.8], [2.624, 3.056, 19.637], [1.986, 6.054, 19.687], [3.48, 11.226, 20.258], [4.258, 8.135, 20.211], [5.714, 2.233, 20.21], [4.977, 5.157, 19.901], [1.895, 1.219, 22.533], [5.53, 10.101, 22.436], [1.17, 4.236, 22.399], [6.202, 7.255, 22.423], [4.781, 0.384, 22.742], [2.717, 9.304, 22.862], [4.115, 3.482, 22.295], [3.296, 6.346, 22.642]]}}, {"contact_face": "(10-11)", "contact_strains_percent": [-3.1, -6.4], "area_angstrom2": 69.1, "formula": "Ga60O97Zr50", "electron_barrier_eV": 0.3, "hole_barrier_eV": 3.89, "interface_energy_J_per_m2": -4.12, "depth_of_the_deepest_atom_whose_bonding_differs_from_the_bulks_angstrom": 4.6, "k_mesh": [6, 2, 1], "largest_force_eV_per_angstrom": 0.108, "relaxation_settled": true, "thickest_mixed_layer_angstrom": 4.0, "contact_atoms": 50, "contact_atoms_over_3.6_angstrom_from_the_semiconductors": 23, "structure_from_the_learned_potential": {"lattice_angstrom": [[5.808, 0.0, 0.0], [2.884, 11.902, 0.0], [-0.185, -0.569, 40.446]], "species": ["Zr", "Zr", "Zr", "Zr", "Zr", "Zr", "Zr", "Zr", "O", "Zr", "O", "O", "Zr", "Zr", "O", "Zr", "Zr", "Zr", "O", "O", "O", "Ga", "Zr", "Ga", "Zr", "Ga", "Zr", "O", "Ga", "O", "O", "O", "O", "Ga", "Ga", "Ga", "O", "Ga", "Ga", "O", "O", "O", "O", "O", "Ga", "O", "Ga", "Ga", "Ga", "Ga", "Ga", "O", "O", "O", "O", "O", "O", "Ga", "Ga", "Ga", "Ga", "O", "O", "O", "O", "O", "O", "Ga", "Ga", "Ga", "Ga", "O", "O", "O", "O", "O", "O", "Ga", "Ga", "Ga", "Ga", "O", "O", "O", "O", "O", "O", "Ga", "Ga", "Ga", "Ga", "O", "O", "O", "O", "O", "O", "Ga", "Ga", "Ga", "Ga", "O", "O", "O", "O", "O", "O", "Ga", "Ga", "Ga", "Ga", "O", "O", "O", "O", "O", "O", "Ga", "Ga", "Ga", "Ga", "O", "O", "O", "O", "O", "O", "Ga", "Ga", "Ga", "Ga", "O", "O", "O", "O", "O", "O", "Ga", "Ga", "O", "O", "O", "O", "Ga", "O", "O", "Ga", "O", "O", "Ga", "Ga", "Ga", "O", "O", "Ga", "O", "O", "O", "O", "Ga", "Ga", "O", "Zr", "O", "O", "O", "Ga", "Zr", "Ga", "Zr", "O", "O", "O", "Zr", "Zr", "Zr", "O", "Zr", "O", "Zr", "Zr", "Ga", "O", "Zr", "Zr", "Zr", "Zr", "Zr", "Zr", "Zr", "Zr", "Zr", "Zr", "Zr", "Zr", "Zr", "Zr", "Zr", "Zr", "Zr", "Zr", "Zr", "Zr", "Zr", "Zr", "Zr", "Zr"], "cartesian_positions_angstrom": [[4.17, 7.368, -16.391], [3.29, 4.369, -16.165], [2.443, 1.411, -16.102], [5.449, 2.39, -16.082], [7.27, 8.43, -16.027], [4.609, 10.235, -15.876], [7.512, 11.358, -15.586], [6.293, 5.594, -15.516], [2.162, 4.758, -14.431], [5.627, 8.076, -13.666], [4.725, 10.114, -13.488], [7.776, 11.463, -13.484], [1.078, 0.267, -13.477], [3.699, 5.779, -13.389], [5.879, 5.841, -13.222], [4.038, 1.645, -13.234], [6.63, 3.73, -13.15], [2.672, 9.291, -13.098], [5.966, 1.859, -12.281], [2.708, 0.466, -12.116], [6.765, 8.531, -11.95], [3.051, 3.998, -11.454], [5.703, 10.379, -11.382], [4.004, 7.56, -11.041], [6.882, 6.434, -10.943], [8.456, 10.761, -10.693], [1.504, 1.561, -10.624], [2.657, 6.949, -9.702], [4.494, 0.753, -9.303], [6.139, 5.6, -9.339], [5.946, 9.886, -9.153], [2.948, 1.871, -9.088], [6.034, 1.924, -9.08], [3.113, 3.83, -9.052], [4.446, 11.024, -8.999], [5.543, 8.009, -9.018], [2.936, 9.9, -8.924], [2.796, 7.116, -7.782], [5.901, 4.849, -7.691], [1.675, 3.835, -7.646], [4.401, 0.018, -7.595], [4.248, 4.071, -7.607], [6.998, 8.022, -7.63], [4.457, 7.819, -7.548], [7.385, 10.009, -7.574], [1.574, 0.004, -7.428], [1.369, 1.884, -7.455], [4.344, 10.745, -6.0], [4.344, 1.073, -6.083], [3.002, 4.128, -6.045], [5.721, 7.791, -6.028], [2.746, 9.869, -6.049], [5.924, 2.025, -6.051], [5.933, 9.804, -6.097], [2.791, 2.105, -6.074], [2.812, 6.055, -6.199], [5.871, 5.858, -6.137], [5.802, 4.873, -4.557], [2.89, 7.029, -4.557], [7.328, 10.013, -4.557], [1.364, 1.888, -4.557], [4.192, 3.996, -4.557], [4.5, 7.906, -4.557], [1.58, 3.888, -4.557], [7.111, 8.013, -4.557], [4.309, 0.045, -4.557], [4.382, 11.857, -4.557], [4.339, 10.824, -3.038], [4.352, 1.078, -3.038], [2.982, 4.062, -3.038], [5.709, 7.839, -3.038], [2.729, 9.947, -3.038], [5.962, 1.955, -3.038], [5.926, 9.839, -3.038], [2.766, 2.062, -3.038], [2.847, 5.996, -3.038], [5.844, 5.906, -3.038], [5.802, 4.873, -1.519], [2.89, 7.029, -1.519], [7.328, 10.013, -1.519], [1.364, 1.888, -1.519], [4.192, 3.996, -1.519], [4.5, 7.906, -1.519], [1.58, 3.888, -1.519], [7.111, 8.013, -1.519], [4.309, 0.045, -1.519], [4.382, 11.857, -1.519], [4.339, 10.824, 0.0], [4.352, 1.078, 0.0], [2.982, 4.062, 0.0], [5.709, 7.839, 0.0], [2.729, 9.947, 0.0], [5.962, 1.955, 0.0], [5.926, 9.839, 0.0], [2.766, 2.062, 0.0], [2.847, 5.996, 0.0], [5.844, 5.906, 0.0], [5.802, 4.873, 1.519], [2.89, 7.029, 1.519], [7.328, 10.013, 1.519], [1.364, 1.888, 1.519], [4.192, 3.996, 1.519], [4.5, 7.906, 1.519], [1.58, 3.888, 1.519], [7.111, 8.013, 1.519], [4.309, 0.045, 1.519], [4.382, 11.857, 1.519], [4.339, 10.824, 3.038], [4.352, 1.078, 3.038], [2.982, 4.062, 3.038], [5.709, 7.839, 3.038], [2.729, 9.947, 3.038], [5.962, 1.955, 3.038], [5.926, 9.839, 3.038], [2.766, 2.062, 3.038], [2.847, 5.996, 3.038], [5.844, 5.906, 3.038], [5.802, 4.873, 4.557], [2.89, 7.029, 4.557], [7.328, 10.013, 4.557], [1.364, 1.888, 4.557], [4.192, 3.996, 4.557], [4.5, 7.906, 4.557], [1.58, 3.888, 4.557], [7.111, 8.013, 4.557], [4.309, 0.045, 4.557], [4.382, 11.857, 4.557], [4.382, 10.808, 6.069], [4.323, 1.091, 6.049], [2.966, 4.107, 6.042], [5.704, 7.826, 6.031], [2.775, 9.915, 6.08], [5.912, 1.989, 6.023], [5.954, 9.805, 6.128], [2.747, 2.08, 6.071], [2.85, 6.047, 6.152], [5.863, 5.91, 6.11], [1.292, 1.888, 7.486], [7.441, 10.023, 7.58], [4.189, 4.029, 7.575], [1.542, 3.901, 7.606], [7.094, 11.877, 7.546], [4.55, 7.909, 7.607], [5.796, 4.895, 7.646], [4.274, 11.855, 7.592], [7.197, 8.078, 7.701], [2.95, 6.994, 7.747], [5.636, 1.923, 8.826], [2.568, 2.002, 8.941], [3.002, 3.828, 9.039], [5.782, 8.118, 9.065], [4.039, 0.965, 9.064], [5.846, 5.905, 9.243], [2.893, 5.779, 9.282], [4.184, 11.085, 9.249], [5.806, 10.107, 9.337], [2.618, 10.117, 9.35], [4.353, 7.863, 10.267], [7.18, 7.902, 10.411], [7.216, 5.974, 10.651], [4.501, 5.983, 10.672], [1.593, 3.773, 10.714], [6.076, 2.25, 10.716], [1.337, 0.359, 10.715], [4.259, 3.522, 10.645], [4.341, 0.516, 10.853], [6.951, 10.53, 10.886], [2.968, 8.566, 11.474], [4.296, 10.989, 12.169], [3.018, 4.319, 12.228], [5.851, 1.863, 12.772], [4.628, 7.727, 12.921], [7.534, 7.943, 13.189], [4.564, 0.204, 13.355], [6.175, 6.101, 13.458], [5.927, 9.214, 13.68], [1.252, 4.1, 13.664], [1.958, 1.983, 13.847], [4.248, 5.223, 14.11], [4.99, 3.217, 14.171], [3.276, 7.091, 14.355], [4.227, 11.425, 14.502], [7.123, 10.567, 14.801], [1.639, 4.254, 15.904], [2.79, 9.937, 16.211], [0.608, 1.346, 16.545], [4.566, 5.133, 16.57], [5.849, 11.039, 16.604], [2.039, 7.024, 16.941], [3.558, 2.12, 16.677], [5.009, 8.007, 16.854], [6.272, 6.074, 19.227], [7.034, 9.125, 19.027], [4.902, 0.112, 18.981], [5.606, 3.132, 19.01], [3.458, 6.906, 19.59], [4.184, 9.928, 19.202], [2.025, 0.962, 19.356], [2.728, 4.034, 19.053], [5.504, 8.002, 21.632], [6.112, 10.906, 21.822], [3.966, 1.973, 21.532], [4.688, 4.857, 21.748], [2.627, 8.86, 21.895], [3.256, 11.751, 21.947], [1.118, 2.841, 21.904], [1.811, 5.763, 22.098]]}, "structure_relaxed_in_r2scan": {"lattice_angstrom": [[5.808, 0.0, 0.0], [2.884, 11.902, 0.0], [-0.158, -0.625, 40.36]], "species": ["Zr", "Zr", "Zr", "Zr", "Zr", "Zr", "Zr", "Zr", "O", "Zr", "O", "O", "Zr", "Zr", "O", "Zr", "Zr", "Zr", "O", "O", "O", "Ga", "Zr", "Ga", "Zr", "Ga", "Zr", "O", "Ga", "O", "O", "O", "O", "Ga", "Ga", "Ga", "O", "Ga", "Ga", "O", "O", "O", "O", "O", "Ga", "O", "Ga", "Ga", "Ga", "Ga", "Ga", "O", "O", "O", "O", "O", "O", "Ga", "Ga", "Ga", "Ga", "O", "O", "O", "O", "O", "O", "Ga", "Ga", "Ga", "Ga", "O", "O", "O", "O", "O", "O", "Ga", "Ga", "Ga", "Ga", "O", "O", "O", "O", "O", "O", "Ga", "Ga", "Ga", "Ga", "O", "O", "O", "O", "O", "O", "Ga", "Ga", "Ga", "Ga", "O", "O", "O", "O", "O", "O", "Ga", "Ga", "Ga", "Ga", "O", "O", "O", "O", "O", "O", "Ga", "Ga", "Ga", "Ga", "O", "O", "O", "O", "O", "O", "Ga", "Ga", "Ga", "Ga", "O", "O", "O", "O", "O", "O", "Ga", "Ga", "O", "O", "O", "O", "Ga", "O", "O", "Ga", "O", "O", "Ga", "Ga", "Ga", "O", "O", "Ga", "O", "O", "O", "O", "Ga", "Ga", "O", "Zr", "O", "O", "O", "Ga", "Zr", "Ga", "Zr", "O", "O", "O", "Zr", "Zr", "Zr", "O", "Zr", "O", "Zr", "Zr", "Ga", "O", "Zr", "Zr", "Zr", "Zr", "Zr", "Zr", "Zr", "Zr", "Zr", "Zr", "Zr", "Zr", "Zr", "Zr", "Zr", "Zr", "Zr", "Zr", "Zr", "Zr", "Zr", "Zr", "Zr", "Zr"], "cartesian_positions_angstrom": [[4.207, 7.345, -16.385], [3.37, 4.368, -16.21], [2.44, 1.416, -16.079], [5.416, 2.348, -16.045], [7.234, 8.421, -16.039], [4.55, 10.206, -15.868], [7.48, 11.333, -15.539], [6.398, 5.548, -15.482], [2.294, 4.793, -14.464], [5.513, 8.019, -13.682], [4.679, 10.032, -13.467], [7.736, 11.447, -13.453], [1.107, 0.229, -13.475], [3.897, 5.57, -13.325], [6.032, 5.723, -13.129], [4.038, 1.592, -13.152], [6.818, 3.632, -13.173], [2.577, 9.373, -13.02], [5.976, 1.865, -12.319], [2.697, 0.364, -12.01], [6.735, 8.357, -11.992], [2.941, 3.964, -11.359], [5.581, 10.234, -11.339], [3.982, 7.462, -11.067], [6.835, 6.338, -11.024], [8.301, 10.825, -10.71], [1.393, 1.495, -10.633], [2.623, 6.905, -9.716], [4.499, 0.806, -9.268], [6.082, 5.753, -9.255], [5.932, 9.837, -9.172], [2.911, 1.859, -9.017], [6.032, 1.968, -9.013], [3.168, 3.79, -9.026], [4.443, 11.052, -9.009], [5.535, 7.937, -9.044], [2.916, 9.947, -8.941], [2.783, 7.095, -7.816], [5.92, 4.866, -7.672], [1.697, 3.865, -7.601], [4.371, 0.001, -7.579], [4.284, 4.052, -7.56], [7.004, 8.028, -7.613], [4.442, 7.809, -7.561], [7.388, 10.0, -7.598], [1.554, -0.002, -7.411], [1.408, 1.886, -7.467], [4.336, 10.747, -6.009], [4.357, 1.07, -6.094], [3.009, 4.133, -6.06], [5.71, 7.8, -6.057], [2.734, 9.878, -6.04], [5.944, 2.003, -6.039], [5.924, 9.802, -6.077], [2.801, 2.097, -6.044], [2.819, 6.061, -6.19], [5.87, 5.873, -6.109], [5.802, 4.873, -4.557], [2.89, 7.029, -4.557], [7.328, 10.013, -4.557], [1.364, 1.888, -4.557], [4.192, 3.996, -4.557], [4.5, 7.906, -4.557], [1.58, 3.888, -4.557], [7.111, 8.013, -4.557], [4.309, 0.045, -4.557], [4.382, 11.857, -4.557], [4.339, 10.824, -3.038], [4.352, 1.078, -3.038], [2.982, 4.062, -3.038], [5.709, 7.839, -3.038], [2.729, 9.947, -3.038], [5.962, 1.955, -3.038], [5.926, 9.839, -3.038], [2.766, 2.062, -3.038], [2.847, 5.996, -3.038], [5.844, 5.906, -3.038], [5.802, 4.873, -1.519], [2.89, 7.029, -1.519], [7.328, 10.013, -1.519], [1.364, 1.888, -1.519], [4.192, 3.996, -1.519], [4.5, 7.906, -1.519], [1.58, 3.888, -1.519], [7.111, 8.013, -1.519], [4.309, 0.045, -1.519], [4.382, 11.857, -1.519], [4.339, 10.824, 0.0], [4.352, 1.078, 0.0], [2.982, 4.062, 0.0], [5.709, 7.839, 0.0], [2.729, 9.947, 0.0], [5.962, 1.955, 0.0], [5.926, 9.839, 0.0], [2.766, 2.062, 0.0], [2.847, 5.996, 0.0], [5.844, 5.906, 0.0], [5.802, 4.873, 1.519], [2.89, 7.029, 1.519], [7.328, 10.013, 1.519], [1.364, 1.888, 1.519], [4.192, 3.996, 1.519], [4.5, 7.906, 1.519], [1.58, 3.888, 1.519], [7.111, 8.013, 1.519], [4.309, 0.045, 1.519], [4.382, 11.857, 1.519], [4.339, 10.824, 3.038], [4.352, 1.078, 3.038], [2.982, 4.062, 3.038], [5.709, 7.839, 3.038], [2.729, 9.947, 3.038], [5.962, 1.955, 3.038], [5.926, 9.839, 3.038], [2.766, 2.062, 3.038], [2.847, 5.996, 3.038], [5.844, 5.906, 3.038], [5.802, 4.873, 4.557], [2.89, 7.029, 4.557], [7.328, 10.013, 4.557], [1.364, 1.888, 4.557], [4.192, 3.996, 4.557], [4.5, 7.906, 4.557], [1.58, 3.888, 4.557], [7.111, 8.013, 4.557], [4.309, 0.045, 4.557], [4.382, 11.857, 4.557], [4.383, 10.802, 6.074], [4.323, 1.09, 6.053], [2.963, 4.106, 6.068], [5.706, 7.83, 6.057], [2.771, 9.921, 6.066], [5.918, 1.972, 6.003], [5.951, 9.804, 6.094], [2.75, 2.077, 6.028], [2.847, 6.046, 6.137], [5.859, 5.914, 6.097], [1.291, 1.899, 7.489], [7.468, 10.008, 7.615], [4.19, 4.043, 7.568], [1.538, 3.905, 7.562], [7.113, 11.86, 7.514], [4.538, 7.9, 7.598], [5.798, 4.911, 7.658], [4.285, 11.864, 7.566], [7.187, 8.066, 7.674], [2.944, 6.97, 7.761], [5.66, 1.941, 8.791], [2.634, 2.006, 8.847], [3.013, 3.827, 9.064], [5.775, 8.1, 9.082], [4.079, 0.958, 9.022], [5.847, 5.921, 9.238], [2.865, 5.772, 9.256], [4.22, 11.078, 9.221], [5.842, 10.092, 9.276], [2.664, 10.118, 9.316], [4.328, 7.861, 10.254], [7.176, 7.92, 10.42], [7.243, 6.02, 10.674], [4.533, 6.019, 10.737], [1.649, 3.671, 10.676], [6.032, 2.262, 10.719], [1.324, 0.381, 10.658], [4.297, 3.539, 10.627], [4.345, 0.52, 10.795], [6.94, 10.54, 10.906], [2.98, 8.59, 11.513], [4.391, 11.082, 12.106], [3.008, 4.302, 12.209], [5.819, 1.881, 12.755], [4.566, 7.83, 12.893], [7.506, 7.981, 13.214], [4.49, 0.29, 13.417], [6.299, 6.091, 13.51], [5.9, 9.323, 13.47], [1.275, 4.068, 13.622], [1.922, 1.932, 13.884], [4.334, 5.225, 14.086], [4.987, 3.22, 14.198], [3.328, 7.056, 14.351], [4.035, 11.34, 14.469], [7.063, 10.529, 14.733], [1.672, 4.195, 15.898], [2.596, 9.976, 16.335], [0.601, 1.275, 16.559], [4.638, 5.208, 16.547], [5.719, 11.03, 16.527], [1.95, 6.935, 16.888], [3.542, 2.129, 16.714], [4.862, 8.065, 16.872], [6.266, 6.062, 19.208], [6.986, 9.091, 18.968], [4.788, 0.054, 18.883], [5.625, 3.1, 18.954], [3.416, 6.963, 19.583], [4.149, 9.962, 19.202], [1.967, 0.952, 19.436], [2.756, 4.058, 19.118], [5.518, 7.934, 21.539], [6.089, 10.818, 21.725], [3.95, 1.929, 21.409], [4.77, 4.85, 21.674], [2.66, 8.866, 21.84], [3.252, 11.762, 21.964], [1.117, 2.833, 21.968], [1.9, 5.737, 22.042]]}}], "notes_on_the_results": {"notes": ["in cells 1, 2 and 3 one or more of the contact's atoms have at least four O neighbours, as in their oxide, which the mixed layer's thickness can miss; the barrier is that of this reacted interface", "in cell 3 the two interfaces together hold much more O than the semiconductor's formula gives, as the search could add and remove atoms; a real contact with less O to draw on could have another barrier", "at electron barriers under 0.31 eV the Fermi level is inside r²SCAN's own conduction band, whose electrons may hold the barrier up", "in all of its cells the two crystals have mixed, so the interface isn't abrupt: the barrier there is that of the mixed layer found, and not of the contact's own crystal and face, and the interface energy includes the heat of that reaction, as far as this thin cell and short search let it go", "the search could add or remove atoms at the chemical potentials given, as if from a reservoir, and the interface energy includes what that gained; had the two crystals been their only source, with pure elements left over, the same cells would give −2.70 J/m², or less if those elements reacted in turn", "the valence edge is the highest level on the k-mesh, without spin–orbit coupling, so the gap and the hole barrier may be a little over this method's converged values"]}, "run_times": ["structure search with the learned potential PET-MAD, 3 runs (207 to 219 atoms): 631 to 986 s each on 16 vCPUs (AMD EPYC, Intel Xeon).", "r²SCAN relaxation, 3 runs (207 to 219 atoms): 436 to 1,807 s each on 16 vCPUs (Intel Xeon).", "r²SCAN single point (212 atoms): 1,756 s on 16 vCPUs (AMD EPYC).", "r²SCAN single point (219 atoms): 127 s on 60 vCPUs (AMD EPYC).", "r²SCAN single point (207 atoms): 222 s on 16 vCPUs (AMD EPYC)."]}